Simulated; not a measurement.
{"formula": "MgSb4Se7", "space_group": "P-3m1", "property": "effective masses", "method": {"name": "r²SCAN+rVV10 without spin–orbit coupling or phonons, as the bare bands' conductivity masses, averaged over each edge's carriers at 300 K", "program": "The DFT code and BoltzTraP2 26.3.1", "known_error": "In our tests against HSE06 with spin–orbit coupling, r²SCAN's mean masses were 8% off for the electrons of 12 semiconductors and 13% off for the holes of nine, which were mostly too light."}, "notes": ["A carrier's mass is the harmonic mean over directions.", "The distance to the next band is the least at one k-point, among the states within 0.1 eV of the edge.", "Spin–orbit coupling on its heavy atoms can change the masses markedly.", "The remaining notes are on the crystal's structure and ground state.", "The ground state's two gaps alone don't show whether spin–orbit coupling has inverted the bands.", "With spin–orbit coupling a gap in r²SCAN+rVV10 is usually too narrow, unless the bands are inverted, so it needn't be nearer the real one than the gap without."], "caution": "The crystal's structure or ground state is in some doubt; see the notes after the results.", "values": {"electron_mass_mₑ": 0.23, "electron_masses_by_direction_mₑ": {"in the ab plane": 0.18, "along c": 0.62}, "electron_density_of_states_mass_mₑ": 0.22, "effective_density_of_conduction_states_at_300_K_per_cm3": 2.6e+18, "conduction_bottom_at": "Γ", "distance_to_the_next_conduction_band_eV": 0.18, "hole_mass_mₑ": 0.36, "hole_masses_by_direction_mₑ": {"in the ab plane": 0.41, "along c": 0.3}, "hole_density_of_states_mass_mₑ": 0.34, "effective_density_of_valence_states_at_300_K_per_cm3": 5.1e+18, "valence_top_at": "Γ", "distance_to_the_next_valence_band_eV": 0.33}, "structure": {"cell": {"a": 4.014, "c": 22.514}, "sites": [["Mg", "1a", 0, 0, 0], ["Sb", "2d", "1/3", "2/3", 0.1525], ["Sb", "2d", "1/3", "2/3", 0.4164], ["Se", "1b", 0, 0, 0.5], ["Se", "2c", 0, 0, 0.2203], ["Se", "2d", "1/3", "2/3", 0.6525], ["Se", "2d", "1/3", "2/3", 0.9341]], "relaxed_in": "r²SCAN+rVV10", "starting_structure": "a calculated one from the Alexandria database"}, "ground_state": {"method": "r²SCAN+rVV10", "program": "dft", "energy_above_hull_meV_per_atom": 24, "magnetic_order": "none"}, "notes_on_the_results": {"notes": ["The remaining notes are on the crystal's structure and ground state.", "In r²SCAN+rVV10, a gap as narrow as this crystal's is often half the real one, or less."]}, "run_times": {"this_property": ["r²SCAN+rVV10 single point with band energies, 6 runs (12 atoms, 144 k-points): from 18 s (bands at 57 k-points) to 65 s (bands at 320 k-points) on 16 vCPUs, summing to 3.2 min.", "BoltzTraP2, band interpolation and Boltzmann transport (12 atoms, 4 bands, 194 irreducible k-points): 10 s on 4 vCPUs (AMD EPYC).", "Together these used 53 vCPU-minutes."]}}